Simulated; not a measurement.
{"material": "amorphous Sb₅₄Ge₁₃Te₃₃", "nominal_atomic_percent": {"Ge": 13.0, "Sb": 54.0, "Te": 33.0}, "how_its_cells_were_made": "A learned potential (a NEP) cooled 6 melts of about 100 atoms (starting temperature 1200 K) at 0.7 to 2.1 K/ps, under 0.3 GPa, and another, PET-MAD, annealed them. VASP, in r²SCAN+rVV10 without spin, then relaxed each glass's atoms and volume at 0 K. The melts were cooled under a load, which was chosen to bring six trial glasses near their measured densities. So fast a quench leaves more disorder than a real glass has, and the composition may really crystallise or unmix.", "cell": "Number 5 of 6. One cell's values scatter about the glass's.", "atoms_in_the_cell": {"Ge": 13, "Sb": 54, "Te": 33}, "structure": {"method": "A learned potential's quench, last relaxed in r²SCAN+rVV10 by our DFT code.", "cubic_cell_side_angstrom": 14.859, "positions_angstrom": {"Ge": [[9.46, 14.56, 7.17], [8.25, 0.22, 14.35], [4.36, 12.62, 4.82], [5.49, 3.66, 0.18], [7.62, 13.45, 2.95], [11.09, 12.88, 3.86], [13.21, 4.64, 4.98], [11.45, 4.53, 3.2], [4.92, 6.48, 6.09], [2.07, 4.67, 13.7], [0.2, 13.13, 13.53], [4.15, 5.71, 14.58], [7.47, 8.71, 8.25]], "Sb": [[12.62, 4.27, 14.39], [9.07, 2.18, 1.16], [2.64, 12.83, 14.73], [7.48, 1.64, 10.39], [1.03, 4.33, 4.63], [13.77, 7.82, 1.87], [13.74, 10.33, 5.03], [11.48, 8.42, 9.59], [7.85, 1.26, 3.66], [7.62, 11.16, 11.74], [10.17, 6.9, 6.14], [1.3, 10.86, 1.56], [2.34, 1.02, 1.27], [5.66, 14.42, 14.27], [7.93, 4.73, 0.5], [2.34, 1.99, 13.42], [3.85, 2.02, 6.41], [14.13, 8.89, 13.99], [9.23, 4.46, 4.79], [11.58, 2.6, 10.83], [6.03, 7.12, 13.14], [4.74, 5.08, 3.81], [12.21, 11.75, 10.45], [2.52, 6.8, 7.25], [5.17, 2.05, 12.93], [7.64, 6.12, 9.15], [11.19, 6.54, 1.44], [7.45, 4.31, 11.59], [13.58, 11.82, 0.49], [0.21, 5.19, 0.72], [9.66, 8.33, 3.16], [12.19, 2.85, 6.68], [14.0, 2.68, 12.45], [2.11, 8.48, 13.9], [9.78, 9.91, 7.62], [10.55, 8.97, 13.82], [4.08, 0.75, 9.02], [13.98, 7.55, 8.28], [1.27, 2.99, 7.31], [2.0, 8.03, 11.07], [14.8, 14.1, 8.26], [4.7, 7.03, 10.54], [11.98, 2.35, 1.7], [3.28, 10.9, 12.63], [14.38, 1.06, 6.02], [0.66, 12.38, 3.92], [1.17, 5.3, 11.26], [0.28, 2.84, 2.29], [10.49, 5.78, 8.73], [6.05, 12.36, 6.88], [7.45, 5.97, 3.07], [2.93, 9.65, 7.48], [13.08, 7.23, 5.53], [1.33, 7.19, 4.67]], "Te": [[8.89, 8.43, 11.64], [8.42, 9.33, 0.8], [9.22, 13.06, 0.88], [10.14, 4.68, 12.25], [3.83, 4.26, 10.39], [5.43, 13.37, 11.68], [6.34, 8.68, 5.89], [5.55, 9.83, 14.03], [3.01, 10.32, 4.68], [13.37, 4.07, 8.98], [11.89, 10.14, 2.71], [9.46, 0.26, 12.02], [1.34, 1.2, 9.85], [5.78, 9.99, 9.85], [13.41, 6.88, 12.19], [4.83, 2.02, 2.17], [5.26, 12.46, 2.36], [0.17, 10.21, 7.93], [6.46, 4.55, 7.16], [11.01, 11.83, 13.04], [6.81, 0.19, 6.76], [10.45, 0.68, 4.7], [9.18, 12.11, 9.38], [13.57, 0.38, 13.97], [13.53, 13.92, 2.5], [2.71, 14.73, 4.88], [9.36, 2.25, 8.34], [8.48, 11.85, 4.81], [3.53, 12.94, 8.39], [0.22, 11.89, 11.27], [12.27, 12.37, 6.3], [12.35, 14.51, 9.6], [3.56, 6.92, 1.99]]}}, "density": {"method": "The volume that VASP's r²SCAN+rVV10 gave after the learned potential's quench.", "known_error": "It was about 4% under the measured density in 32 chalcogenide glasses and films.", "g_per_cm3": 5.94}, "thermal_conductivity": {"method": "Calculated by the harmonic theory of Allen and Feldman, in r²SCAN+rVV10 without spin, by our plane-wave PAW DFT code. That relaxed the cell's atoms again at its volume, to 0.003 eV/Å, and found its force constants by perturbation theory, at 300 eV and Γ. They were interpolated to 4×4×4 wavevectors. The long-ranged forces of the Born charges are left out in this cell, where the filled and empty levels at that k-point, which may be a defect's, lie within 0.5 eV, and the levels there are smeared by 0.05 eV. A mode's diffusivity sums its couplings to the others by the heat flux, and we gave that sum's delta function a Gaussian's standard deviation of 0.29 meV, which is four spacings of the lower half of the modes. The modes have Bose–Einstein statistics, and the structure is frozen at every temperature. Anharmonicity, the long free paths of sound waves, any electrons' heat and a film's interfaces are left out.", "known_error": "It usually reads low, and it failed its check on changes. For about 35 chalcogenide glasses and films at room temperature, it gave a median of about 0.75 of the measured value, and 0.6 to 1.15 for eight in ten. Most bulk selenides read about 0.7, as did Ge₂Sb₂Te₅, the best-measured film, while one laboratory's films and two Te-rich glasses mostly read high. It followed the changes among bulk Ge–Ga–Se glasses, but among like tellurides it did worse than assuming none. Other temperatures are unchecked, and many such glasses soften or crystallise below 600 K.", "at_300_k_w_per_m_k": 0.16, "along_x_y_and_z_at_300_k_w_per_m_k": [0.183, 0.149, 0.147], "by_temperature_w_per_m_k": {"100 K": 0.15, "150 K": 0.156, "200 K": 0.158, "250 K": 0.159, "300 K": 0.16, "400 K": 0.16, "500 K": 0.16, "600 K": 0.161}}, "notes_on_the_results": {"remarks": ["4 of the 6 melts showed Bragg peaks at first, and ended amorphous only when cooled again, faster."]}, "run_times": ["r²SCAN+rVV10 relaxation, perturbation theory and Allen–Feldman sums in our DFT code (100 atoms): 2,785 s on 16 vCPUs (AMD EPYC)."]}